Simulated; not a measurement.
{"formula": "ScNi12Sn3", "space_group": "P4/mmm", "property": "Mössbauer parameters", "of": {"nucleus": "119Sn"}, "method": {"name": "r²SCAN", "program": "dft", "known_error": "In our tests its isomer shifts missed 27 measured ones by 0.12 mm/s on average, and its splittings were typically a quarter off, and too large for tin(II)."}, "notes": ["The parameters are for atoms at rest. Velocities are for the γ ray of 23.87 keV. The splitting has the sign of eQVzz, for the excited level's tabulated quadrupole moment Q of −132 mb (Stone, IAEA, INDC(NDS)-0833, 2021). A site's number counts its element's sites in the structure's order.", "The hyperfine field rests on the calculated magnetic order, leaves out its orbital and dipolar parts, and isn't given as a value. At Sb in Pd₂MnSb it was 15% too large (Phys. Rev. C 13, OSTI 7362589).", "The isomer shift is against CaSnO₃ or SnO₂, from the density at the nucleus by a straight line that is fitted to the measured shifts of 27 sites. How well it ranks similar crystals hasn't been tested.", "Spin–orbit coupling is left out, which can move the gradients at and beside Sn. In our tests it moved some heavy elements' by next to nothing, and Bi's in Bi₂Se₃ by over half.", "The gradients are those of the magnetic state, whose order, uneven filling of the orbitals or slight distortion can give a site a gradient or an asymmetry that the structure's symmetry forbids."], "caution": "The crystal's structure or ground state is in some doubt; see the notes after the results.", "structure": {"cell": {"a": 3.694, "c": 14.669}, "sites": [["Sc", "1a", 0, 0, 0], ["Ni", "1c", 0.5, 0.5, 0], ["Ni", "1d", 0.5, 0.5, 0.5], ["Ni", "2h", 0.5, 0.5, 0.2506], ["Ni", "4i", 0, 0.5, 0.1245], ["Ni", "4i", 0, 0.5, 0.3744], ["Sn", "1b", 0, 0, 0.5], ["Sn", "2g", 0, 0, 0.249]], "relaxed_in": "r²SCAN", "starting_structure": "a calculated one, made by putting other elements into a structure from the Materials Project or the Crystallography Open Database and relaxing it with the learned potential PET-OMat"}, "values": {"sites": {"Sn1": {"isomer_shift_mm_per_s": 1.39, "quadrupole_splitting_mm_per_s": -0.04, "Vzz_1e21_V_per_m2": 0.43, "asymmetry": 0, "Vzz_axis": "along c", "contact_hyperfine_field_T": null}, "Sn2": {"isomer_shift_mm_per_s": 1.4, "quadrupole_splitting_mm_per_s": -0.02, "Vzz_1e21_V_per_m2": 0.23, "asymmetry": 0, "Vzz_axis": "along c", "contact_hyperfine_field_T": null}}, "mean_isomer_shift_mm_per_s": 1.4}, "ground_state": {"method": "r²SCAN", "program": "dft", "energy_above_hull_meV_per_atom": 23, "magnetic_order": "ferromagnetic", "kind_of_order_is_decided_in_this_method": false}, "notes_on_the_results": {"notes": ["At Sn1 the calculation gives a contact hyperfine field of −1.1 T, counted as positive along the crystal's net spin moment.", "At Sn2 the calculation gives a contact hyperfine field of −0.2 T, counted as positive along the crystal's net spin moment.", "By Löwdin's projections, Sn1's valence shell holds 1.47 s and 3.03 p electrons, of which the p orbital along the axis of Vzz holds 1.00 electrons, and the two across it 1.01 each on average; Sn2's valence shell holds 1.47 s and 3.06 p electrons, of which the p orbital along the axis of Vzz holds 1.03 electrons, and the two across it 1.02 each on average. These counts move charge from anions to cations, so they compare only between sites with like neighbours, and to about 0.03 electron. In our tests an imbalance of under 0.2 electron followed the gradient poorly. In a few test crystals an s electron was worth about +3.6 mm/s of shift, and a p electron −0.4.", "The remaining notes are on the crystal's structure and ground state.", "The magnetic order is undecided, since the lowest states are too close to rank with confidence. DFT often gives a metal weak moments that the real one lacks, so this one's may not be real."]}, "run_times": {"this_property": ["r²SCAN single point with electric field gradients, 2 runs (16 atoms, spin-polarised): 40 s (484 k-points) and 3.6 min (864 k-points) on 16 vCPUs.", "r²SCAN single point (16 atoms, 1,296 k-points, spin-polarised): 3.1 min on 16 vCPUs (Intel Xeon).", "Together these used 2.0 vCPU-hours."]}}